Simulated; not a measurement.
{"formula": "RuTe2", "space_group": "Pnnm", "property": "Seebeck coefficient against doping and temperature", "of": {"carriers": "electrons"}, "method": {"name": "Boltzmann equation at a constant relaxation time, on r²SCAN's bands with spin–orbit coupling", "program": "The DFT code and BoltzTraP2 26.3.1", "known_error": "In our tests on 18 doped crystals with gaps under 1 eV in r²SCAN, it missed 76 measured coefficients by 24 μV/K in the median, and nine in ten by under 100."}, "notes": ["BoltzTraP2 interpolated the bands from 358 k-points that symmetry leaves distinct, and misses further points near the edges by about 1 meV.", "The undoped values hang on the gap, and the coefficient above all on the assumption that electrons and holes have the same relaxation time. At 300 K they hold only for a perfect crystal, since a real one's defects can outnumber so few carriers.", "Each mass is that of one parabolic band with as many electrons and the same conductivity or Seebeck coefficient. Those are of the electrons alone, and count the undoped crystal's own among them.", "The values without an axis are for grains of all orientations side by side.", "While one sign of carrier conducts, the coefficient depends on how the relaxation time changes with energy, and not on its length. The second set of values has scattering in proportion to the density of states, which in doped crystals missed measurements by more, nearly always falling short, and sometimes had the wrong sign.", "Doping only moves the Fermi level in the static crystal's bands, which is crude at 10²¹ per cm³. Phonon drag and polarons are left out, and whether the crystal can be so doped or so heated isn't calculated."], "caution": "Some of these results are doubtful; see the notes after them.", "values": {"net_doping_per_cm3": [1e+18, 1e+19, 1e+20, 1e+21], "seebeck_coefficient_microvolt_per_K": {"300 K": [-508, -317, -163, -67], "600 K": [-188, -444, -272, -133], "900 K": [15, -200, -336, -177]}, "seebeck_coefficient_with_scattering_by_density_of_states_microvolt_per_K": {"300 K": [-410, -220, -83, -21], "600 K": [98, -315, -169, -54], "900 K": [197, 67, -210, -88]}, "seebeck_coefficient_by_axis_microvolt_per_K": {"a": {"300 K": [-505, -314, -162, -73], "600 K": [-72, -442, -278, -146], "900 K": [85, -134, -346, -192]}, "b": {"300 K": [-511, -320, -168, -65], "600 K": [-356, -452, -273, -123], "900 K": [-118, -300, -332, -164]}, "c": {"300 K": [-509, -317, -157, -64], "600 K": [-140, -433, -263, -132], "900 K": [54, -162, -331, -179]}}, "conductivity_over_relaxation_time_1e18_per_ohm_m_s": {"300 K": [0.032, 0.31, 3.0, 31], "600 K": [0.066, 0.31, 3.0, 30], "900 K": [0.57, 0.61, 3.0, 30]}, "conductivity_over_relaxation_time_by_axis_1e18_per_ohm_m_s": {"a": {"300 K": [0.03, 0.3, 2.8, 29], "600 K": [0.074, 0.29, 2.9, 30], "900 K": [0.69, 0.68, 3.0, 31]}, "b": {"300 K": [0.037, 0.37, 3.6, 40], "600 K": [0.067, 0.38, 3.7, 38], "900 K": [0.52, 0.64, 3.7, 35]}, "c": {"300 K": [0.027, 0.27, 2.6, 23], "600 K": [0.058, 0.26, 2.5, 23], "900 K": [0.5, 0.52, 2.4, 23]}}, "undoped_seebeck_coefficient_microvolt_per_K": {"300 K": 322, "600 K": 131, "900 K": 41}, "undoped_seebeck_coefficient_with_scattering_by_density_of_states_microvolt_per_K": {"300 K": 502, "600 K": 307, "900 K": 208}, "undoped_seebeck_coefficient_by_axis_microvolt_per_K": {"a": {"300 K": 478, "600 K": 234, "900 K": 109}, "b": {"300 K": -16, "600 K": -69, "900 K": -91}, "c": {"300 K": 387, "600 K": 171, "900 K": 78}}, "undoped_conductivity_over_relaxation_time_1e18_per_ohm_m_s": {"300 K": 0.00025, "600 K": 0.066, "900 K": 0.58}, "undoped_conductivity_over_relaxation_time_by_axis_1e18_per_ohm_m_s": {"a": {"300 K": 0.00032, "600 K": 0.083, "900 K": 0.71}, "b": {"300 K": 0.0002, "600 K": 0.055, "900 K": 0.51}, "c": {"300 K": 0.00025, "600 K": 0.061, "900 K": 0.51}}, "undoped_carriers_of_each_sign_per_cm3": {"300 K": 2500000000000000.0, "600 K": 7.6e+17, "900 K": 7.7e+18}, "fermi_level_above_the_conduction_band_bottom_eV": {"300 K": [-0.08, -0.02, 0.07, 0.24], "600 K": [-0.21, -0.11, 0.02, 0.21], "900 K": [-0.25, -0.21, -0.05, 0.18]}, "conductivity_mass_in_electron_masses": {"300 K": [0.89, 0.9, 0.94, 0.92], "600 K": [0.92, 0.93, 0.93, 0.92], "900 K": [0.94, 0.94, 0.94, 0.96]}, "seebeck_mass_in_electron_masses": {"300 K": [1.1, 1.2, 1.5, 2.3], "600 K": [1.7, 1.8, 1.9, 2.6], "900 K": [2.2, 2.2, 2.3, 2.6]}, "highest_power_factor_over_relaxation_time_1e10_W_per_m_K2_s": {"300 K": 14, "600 K": 54, "900 K": 93}, "doping_at_that_power_factor_per_cm3": {"300 K": 1e+21, "600 K": 1e+21, "900 K": 1e+21}, "seebeck_coefficient_at_that_power_factor_microvolt_per_K": {"300 K": -67, "600 K": -133, "900 K": -177}, "with_a_coefficient_of_at_least_100_microvolt_per_K": {"highest_power_factor_over_relaxation_time_1e10_W_per_m_K2_s": {"300 K": 11}, "doping_at_that_power_factor_per_cm3": {"300 K": 4e+20}, "seebeck_coefficient_at_that_power_factor_microvolt_per_K": {"300 K": -101}}, "gap_of_these_bands_eV": 0.46}, "structure": {"cell": {"a": 5.334, "b": 6.441, "c": 4.039}, "sites": [["Ru", "2a", 0, 0, 0], ["Te", "4g", 0.2196, 0.3671, 0]], "relaxed_in": "r²SCAN", "starting_structure": "a measured one from the Crystallography Open Database"}, "ground_state": {"method": "r²SCAN", "program": "dft", "energy_above_hull_meV_per_atom": 0, "magnetic_order": "none"}, "notes_on_the_results": {"notes": ["The undoped crystal's own electrons and holes change the coefficient by 10 μV/K or more up to 10¹⁹ per cm³ at 600 K and up to 10¹⁹ at 900 K, and the second set's often at heavier doping and lower temperature too. Those values, of which some even have their sign reversed, hang on the gap, and on giving electrons and holes the same relaxation time. r²SCAN usually makes a gap too narrow. HSE06 gives these bands a gap of 0.97 eV.", "The bands have a gap of 0.46 eV, against a gap of 0.52 eV without spin–orbit coupling.", "Within 0.3 eV of their bottom, the conduction bands have minima at the zone-boundary point k = (0, 0.5, 0.5) (one valley), at the zone-boundary point k = (0, 0.5, 0.5) (one valley, 0.09 eV higher) and at a point near k = (0, 0.33, 0) (2 valleys, 0.26 eV higher). Here k is in the reciprocal axes of the conventional cell. Valleys with a barrier of under 15 meV between them count as one.", "The highest power factor is sought among the dopings of 10¹⁷ to 10²¹ per cm³ that give the coefficient the carriers' own sign, and leave the Fermi level within 0.5 eV of the gap. At 300, 600 and 900 K it is still rising at one of those limits. At 300 K its coefficient is under 100 μV/K in size, so the carriers' own conduction of heat would leave a poor thermoelectric.", "The remaining notes are on the crystal's structure and ground state.", "Without spin–orbit coupling, a narrow gap in r²SCAN of a compound of Sb, Te, Hg or Tl can be too wide as well as too narrow."]}, "run_times": {"this_property": ["r²SCAN+SOC single point with band energies, 3 runs (6 atoms, 144 k-points): from 13 s (bands at 60 k-points) to 19 s (bands at 189 k-points) on 16 vCPUs (AMD EPYC), summing to 50 s.", "BoltzTraP2, band interpolation and Boltzmann transport (6 atoms, 7 bands, 358 irreducible k-points): 5 s on 4 vCPUs (AMD EPYC).", "BoltzTraP2, band interpolation and search for valleys (6 atoms, 7 bands, 358 irreducible k-points): 3 s on 4 vCPUs (AMD EPYC).", "Together these used 14 vCPU-minutes."]}}